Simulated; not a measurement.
{"formula": "SrZn5", "space_group": "P6/mmm", "property": "Raman spectrum", "method": {"name": "harmonic modes at Γ, from force constants by perturbation theory in r²SCAN", "program": "The DFT code, with our own scripts for the modes and their symmetries", "known_error": "In our tests on 8 metals, half of 23 measured Raman lines were met within 2.1%, but three were 13 to 15% off."}, "notes": ["The lines' areas aren't calculated.", "The k-points can move a metal's low modes far: in our tests a denser mesh raised one by half in one metal, and made a large imaginary one real in another.", "The remaining notes are on the crystal's structure and ground state.", "A real form can lie above another if it is made at high pressure or temperature. DFT can also misrank two forms, as r²SCAN puts rutile above anatase, and hcp Co above bcc."], "caution": "Some of these results are doubtful; see the notes after them.", "structure": {"cell": {"a": 5.476, "c": 4.2}, "sites": [["Sr", "1a", 0, 0, 0], ["Zn", "2c", "1/3", "2/3", 0], ["Zn", "3g", 0.5, 0, 0.5]], "relaxed_in": "r²SCAN", "starting_structure": "a calculated one from the Materials Project"}, "values": {"lines_allowed_by_symmetry": 1, "strongest_line_cm-1": 119, "strongest_line_percent_of_area": null, "strongest_line_efficiency_1e-9_per_cm_per_sr": null, "total_efficiency_1e-9_per_cm_per_sr": null, "lines": [{"frequency_cm-1": 119, "symmetry": "E2g", "kinetic_energy_and_motion": "Zn 100%"}], "optical_modes_by_where_symmetry_allows_them": {"Raman": "E2g", "infrared": "2A2u + 3E1u", "neither Raman nor infrared": "B1g + B1u + B2u + E2u"}}, "ground_state": {"method": "r²SCAN", "program": "dft", "energy_above_hull_meV_per_atom": 27, "magnetic_order": "none"}, "notes_on_the_results": {"notes": ["In r²SCAN the crystal has no gap, so any laser would be in resonance.", "A separate calculation of its harmonic spectrum, by frozen waves, found no imaginary mode at its own wavevectors.", "The remaining notes are on the crystal's structure and ground state.", "The crystal lies 27 meV per atom above another structure of this formula, a measured one (COD 2310336) in space group Pnma."]}, "run_times": {"this_property": ["r²SCAN DFPT Γ-point phonons with their ground state (6 atoms, 972 k-points): 4.7 min on 16 vCPUs (Intel Xeon)."]}}